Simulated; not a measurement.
{"formula": "Bi4GeTe7", "space_group": "P-3m1", "property": "vacancy", "of": {"defect": "Ge vacancy", "charge": 0}, "method": {"name": "r²SCAN+rVV10 supercell, relaxed in a fixed cell", "program": "dft", "known_error": "In 25 pure metals the vacancy's energy was 0.3 eV from the measured one on average and up to 1.1 eV off, and five vacancies other than O's in compounds with a gap were 0.2 to 1.1 eV too low; no alloy or metallic compound was checked, and of magnetic compounds only two oxides, whose O vacancies were 0.3 and 0.9 eV too high."}, "notes": ["It is in a supercell of 84 atoms that repeats every 11.5 Å.", "This functional tends to spread holes that may really be localised, with a distortion and a deep level, and no starting structure was made to localise a single one.", "Only the neutral defect was calculated, though in a crystal with a gap a charged one may cost less.", "The values leave out spin–orbit coupling.", "The remaining notes are on the crystal's structure and ground state.", "Without spin–orbit coupling, the gap in r²SCAN+rVV10 of a compound of Pb, Bi or Po can be far wider than the real one, as it is in PbTe and Bi₂Te₃.", "With spin–orbit coupling a gap in r²SCAN+rVV10 is usually too narrow, so it needn't be nearer the real one than the gap without."], "caution": "Some of these results are doubtful; see the notes after them.", "values": {"formation_energy_with_its_atom_put_in_its_element_eV": 0.54, "the_same_with_no_atom_moved_eV": 0.86, "element_as": "Ge (space group Fd-3m)", "change_of_net_moment_muB": 0.0}, "structure": {"cell": {"a": 4.359, "c": 24.436}, "sites": [["Bi", "2d", "1/3", "2/3", 0.1523], ["Bi", "2d", "1/3", "2/3", 0.4159], ["Ge", "1a", 0, 0, 0], ["Te", "1b", 0, 0, 0.5], ["Te", "2c", 0, 0, 0.2231], ["Te", "2d", "1/3", "2/3", 0.6549], ["Te", "2d", "1/3", "2/3", 0.9329]], "relaxed_in": "r²SCAN+rVV10", "starting_structure": "a calculated one from the Materials Project"}, "ground_state": {"method": "r²SCAN+rVV10", "program": "dft", "energy_above_hull_meV_per_atom": 11, "magnetic_order": "none"}, "notes_on_the_results": {"notes": ["Relaxing moves the nearest atoms: 6 Te by under 0.01 Å.", "The crystal's gap in r²SCAN+rVV10 is 0.79 eV, and the vacancy leaves 2.0 holes in the valence band or near it. Electrons or holes crowd the band of so small a cell, and an estimate of that, 0.35 eV, has been taken off the energy. Even so, the vacancy's energy can lie 0.5 eV from a lone one's.", "A learned potential (PET-OMat) gave DFT its first guess, and found no other low minimum by pushing the atoms around this vacancy. Two further starting structures for DFT had a new bond between two of the vacancy's anions. Those gave no clearly lower form.", "The crystal lies above a mixture that has elemental Ge, so Ge's chemical potential in it may be above the element's, which would raise the energy by as much."]}, "run_times": {"this_property": ["The learned potential PET-OMat, relaxations of a supercell with a vacancy (83 atoms, 1 defect position): 42 s on 16 vCPUs (AMD EPYC).", "r²SCAN+rVV10 relaxation in a fixed cell, 4 runs (4 k-points): from 70 s (83 atoms, 5 steps) to 2.1 min (83 atoms, 9 steps) on 16 vCPUs (AMD EPYC), summing to 6.6 min.", "r²SCAN+rVV10 single point, 8 runs (83 atoms): from 36 s (4 k-points) to 2.4 min (24 k-points) on 16 vCPUs (AMD EPYC), summing to 15 min.", "r²SCAN+rVV10 single point, 2 runs (12 atoms): 15 s (28 k-points) and 51 s (168 k-points) on 4 vCPUs (AMD EPYC).", "Together these used 6.0 vCPU-hours.", "Its runs, timed or not, include those on the perfect crystal, but not any shared ones behind its element's energy."]}}